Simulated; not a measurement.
{"material": "amorphous SiO₂/largely crystalline HfO₂ with an oxide layer of 50% Ba and 50% La", "family": "dipole layers between amorphous silica and largely crystalline hafnia", "design": {"dopant": "Ba", "codopant": "La", "share": 50}, "added_cations_1e14_per_cm2": {"Ba": 3.63, "La": 3.63}, "method": "Learned potentials made this structure. NEP89 quenched the two films, and PET-MAD relaxed them, and then, with every mass set to 25 u, melted the middle of the stack at 5000 K, held it at 3200 K for 4.5 ps, cooled it to 1400 K in 9 ps and then to 100 K, and relaxed it. r²SCAN at 500 eV (PAW, Γ point, dipole correction) then relaxed it for up to 12 steps, towards 0.12 eV/Å. Atoms tagged 0 stayed where the potentials put them, and those tagged 2 moved as one body. The undoped stacks' and crystalline oxides' values were calculated beforehand in the DFT code, with the same PAW files. A threshold shift is the vacuum step of a blank, which is the same stack with a layer of HfO₂, less this stack's.", "check_against_measurements": "This method missed its check: for six elements, differences between mean shifts were 0.32 V off, where 0.25 was allowed and predicting no change gives 0.44. That supports a large change's direction, and not its size. The other quantities are unchecked. No measured shift was compared for Ba.", "limits": "There is no silicon channel, gate metal or fixed charge, and the layer was put at the interface by hand. The potentials have no explicit long-range electrostatics. PET-MAD's energies favour large dipoles more than r²SCAN's do, so it probably exaggerates differences between layers. The slab's free faces can set its gap. The melt's height is fixed by an assumed volume for each oxide, which the added thickness mostly repeats.", "note": "This is one small glass. Its step scatters from glass to glass by 0.6 to 1.2 V, depending on the layer, so only the mean of many is a prediction. A state's shares are as the DFT code divides it among the atoms, and another division would give other shares.", "zero_of_the_shifts": "The blank only adds HfO₂ to HfO₂, which should shift nothing, yet its vacuum step lies 0.26 ± 0.05 V from that of the stack with no layer, for an unknown cause. So the zero of these shifts is unsure by about that much, and those from the blank were mostly more negative than the measured ones.", "threshold_shift_of_all_cells_V": {"mean": -1.017, "standard_error": 0.071, "cells": 128, "mean_from_the_stack_with_no_layer": -0.752}, "r2SCAN": {"vacuum_step_hafnia_less_silica_eV": -0.577, "slab_gap_eV": 3.939, "highest_filled_state_shares": {"Si": 0.0, "O": 0.96, "Hf": 0.04, "Ba": 0.0, "La": 0.0}, "lowest_empty_state_shares": {"Si": 0.02, "O": 0.49, "Hf": 0.21, "Ba": 0.07, "La": 0.21}, "threshold_shift_V": -1.039, "largest_force_left_eV_per_angstrom": 0.156, "dopants": {"Ba": {"effective_coordination_number": 4.51, "oxygen_bond_angstrom": 2.637, "share_of_its_oxygens_on_Si": 0.63, "share_of_its_oxygens_on_Hf": 0.53}, "La": {"effective_coordination_number": 5.78, "oxygen_bond_angstrom": 2.449, "share_of_its_oxygens_on_Si": 0.33, "share_of_its_oxygens_on_Hf": 0.71}}, "Si_O_Si_bridges": 42, "oxygens_on_one_Si": 12, "O_O_bonds": 0}, "structure_from_the_learned_potentials": {"cell_angstrom": [10.5, 10.5, 30.0], "elements": "Si O Si O O O O O O Si O O O O Si Si O Si O Si O O O O Si O Si Si O O Si O O Si Si Si O O O Si O Si O O O Si Si Si Si O O O O O O O O O O O Si Si O O Si O O Si O O O O Hf O O O O O O O O O O O Hf Hf Hf O Hf O O O O O Hf Hf O O Hf O Hf O O O Hf O O O O Hf Hf O O Hf O O O O Hf Hf O O Hf Hf O O Hf O O Hf O O O Hf Hf O O O Hf O Hf O Hf O O Ba O O O O Ba La La O Ba O La Ba O O La O", "tags": "111010101100101011100001100001100000100110101101111001101110001000011100111121222112111212221112212122221211222122212111211211122111122112212222111111111111111111", "positions_angstrom": [[5.98, 9.903, 10.834], [10.378, 1.044, 10.538], [2.472, 8.799, 11.788], [9.895, 1.526, 6.364], [4.62, 0.675, 15.876], [2.95, 8.216, 5.642], [3.48, 9.082, 12.984], [3.954, 6.67, 9.067], [1.367, 9.98, 11.99], [10.445, 0.283, 12.001], [7.539, 0.433, 5.596], [5.524, 9.154, 5.567], [1.706, 7.35, 11.874], [8.316, 4.594, 8.008], [7.958, 8.904, 12.697], [4.426, 3.384, 8.89], [7.121, 1.225, 16.706], [7.257, 4.343, 9.276], [2.238, 2.041, 10.614], [0.412, 2.685, 6.907], [1.203, 8.597, 7.554], [1.874, 0.763, 8.532], [1.94, 2.366, 6.491], [7.021, 5.579, 10.401], [7.046, 5.976, 11.987], [10.326, 4.081, 6.342], [7.068, 9.426, 6.037], [8.041, 10.284, 8.637], [0.317, 2.795, 8.536], [5.486, 8.515, 10.204], [5.722, 1.891, 16.151], [9.375, 7.399, 7.588], [2.1, 6.208, 7.136], [9.219, 7.242, 5.97], [4.06, 9.236, 6.297], [2.875, 1.327, 7.342], [3.789, 1.932, 12.71], [3.12, 4.274, 8.562], [8.546, 5.795, 5.645], [9.726, 5.434, 13.041], [6.549, 9.803, 12.379], [1.636, 7.568, 6.364], [7.683, 7.497, 11.97], [5.764, 4.244, 8.537], [7.653, 3.099, 10.162], [3.774, 1.782, 11.137], [8.265, 1.59, 6.473], [4.162, 8.249, 9.305], [0.661, 6.793, 10.734], [4.561, 3.058, 10.486], [7.376, 10.312, 10.1], [0.289, 7.352, 5.437], [3.415, 0.221, 6.298], [10.194, 5.792, 11.5], [2.971, 8.862, 10.23], [9.588, 9.929, 8.301], [9.865, 6.802, 13.894], [6.285, 2.848, 14.901], [9.2, 9.735, 12.09], [7.849, 1.303, 8.052], [10.303, 8.498, 8.351], [2.657, 5.803, 8.611], [1.494, 5.882, 9.706], [7.112, 9.356, 7.669], [8.732, 4.411, 6.464], [4.313, 8.902, 7.848], [8.168, 8.371, 5.436], [1.01, 1.692, 9.556], [4.8, 0.527, 10.746], [10.486, 8.012, 9.898], [4.19, 2.051, 7.988], [7.878, 3.098, 5.971], [2.45, 7.069, 16.667], [6.07, 5.304, 18.244], [0.238, 3.206, 19.89], [4.788, 3.015, 17.009], [0.777, 4.281, 24.563], [2.89, 0.876, 18.214], [4.279, 4.281, 24.563], [0.778, 9.53, 24.564], [9.53, 1.872, 22.554], [4.365, 0.702, 20.977], [2.504, 6.23, 18.514], [7.778, 9.529, 24.563], [7.625, 10.004, 17.96], [4.354, 4.814, 19.175], [4.353, 9.897, 18.023], [4.28, 9.53, 24.563], [2.527, 2.547, 16.905], [6.029, 9.847, 22.744], [6.027, 1.874, 22.554], [9.53, 9.847, 22.743], [7.896, 5.945, 20.853], [3.107, 8.89, 16.604], [9.119, 7.57, 15.572], [2.528, 8.379, 24.134], [4.275, 7.09, 24.501], [4.955, 3.308, 20.187], [9.53, 3.13, 24.136], [2.736, 2.865, 15.0], [4.279, 5.715, 23.033], [7.781, 4.28, 24.564], [7.781, 7.088, 24.504], [4.28, 1.84, 24.51], [9.52, 7.316, 20.333], [2.528, 4.599, 22.745], [7.969, 8.77, 14.288], [6.02, 8.965, 17.245], [9.53, 4.594, 22.741], [6.029, 3.13, 24.137], [9.53, 8.379, 24.135], [7.795, 0.656, 20.957], [0.779, 7.088, 24.508], [4.28, 0.468, 23.038], [2.523, 7.125, 22.55], [9.336, 0.75, 18.568], [0.78, 1.839, 24.509], [3.536, 8.709, 19.387], [7.742, 4.891, 19.262], [2.482, 7.363, 20.403], [2.531, 1.877, 22.555], [5.929, 0.411, 18.896], [9.476, 1.663, 20.352], [2.529, 3.132, 24.138], [0.066, 4.25, 13.685], [0.739, 8.292, 19.801], [0.821, 4.738, 18.856], [6.03, 4.597, 22.745], [6.03, 7.123, 22.552], [6.07, 1.65, 20.462], [4.002, 5.941, 20.745], [0.649, 0.634, 20.846], [0.872, 5.915, 20.762], [7.78, 0.465, 23.036], [0.778, 5.717, 23.034], [1.217, 1.042, 16.245], [0.038, 1.186, 13.313], [7.779, 1.838, 24.506], [0.78, 0.467, 23.037], [0.854, 3.819, 17.065], [7.781, 5.714, 23.034], [9.532, 7.122, 22.552], [6.029, 8.38, 24.134], [2.53, 9.851, 22.746], [7.786, 3.025, 19.823], [6.926, 2.44, 12.262], [8.446, 8.596, 19.34], [0.547, 7.423, 16.436], [3.686, 6.111, 15.482], [7.767, 6.237, 15.969], [9.632, 2.423, 15.498], [0.59, 9.856, 17.926], [5.886, 5.049, 15.515], [9.503, 5.772, 18.765], [5.326, 8.664, 14.753], [9.075, 9.3, 16.697], [2.549, 1.931, 20.309], [2.616, 4.59, 13.249], [2.714, 3.713, 18.737], [8.144, 4.992, 12.806], [2.445, 0.685, 14.212], [5.755, 5.8, 12.957]]}, "structure_after_r2SCAN": {"cell_angstrom": [10.5, 10.5, 30.0], "elements": "Si O Si O O O O O O Si O O O O Si Si O Si O Si O O O O Si O Si Si O O Si O O Si Si Si O O O Si O Si O O O Si Si Si Si O O O O O O O O O O O Si Si O O Si O O Si O O O O Hf O O O O O O O O O O O Hf Hf Hf O Hf O O O O O Hf Hf O O Hf O Hf O O O Hf O O O O Hf Hf O O Hf O O O O Hf Hf O O Hf Hf O O Hf O O Hf O O O Hf Hf O O O Hf O Hf O Hf O O Ba O O O O Ba La La O Ba O La Ba O O La O", "tags": "111010101100101011100001100001100000100110101101111001101110001000011100111121222112111212221112212122221211222122212111211211122111122112212222111111111111111111", "positions_angstrom": [[6.002, 9.916, 10.829], [10.384, 1.051, 10.532], [2.479, 8.798, 11.764], [9.895, 1.526, 6.364], [4.713, 0.892, 15.562], [2.95, 8.216, 5.642], [3.495, 9.087, 12.936], [3.954, 6.67, 9.067], [1.382, 9.98, 11.968], [10.481, 0.281, 11.996], [7.539, 0.433, 5.596], [5.524, 9.154, 5.567], [1.691, 7.359, 11.863], [8.316, 4.594, 8.008], [7.997, 8.863, 12.664], [4.426, 3.384, 8.89], [7.236, 1.398, 16.183], [7.247, 4.358, 9.258], [2.257, 2.069, 10.586], [0.412, 2.685, 6.907], [1.203, 8.597, 7.554], [1.874, 0.763, 8.532], [1.94, 2.366, 6.491], [7.025, 5.636, 10.3], [7.027, 6.072, 11.863], [10.326, 4.081, 6.342], [7.068, 9.426, 6.037], [8.041, 10.284, 8.637], [0.317, 2.795, 8.536], [5.506, 8.522, 10.196], [5.827, 2.107, 15.703], [9.375, 7.399, 7.588], [2.1, 6.208, 7.136], [9.219, 7.242, 5.97], [4.06, 9.236, 6.297], [2.875, 1.327, 7.342], [3.748, 1.843, 12.666], [3.12, 4.274, 8.562], [8.546, 5.795, 5.645], [9.66, 5.434, 12.959], [6.593, 9.79, 12.365], [1.636, 7.568, 6.364], [7.782, 7.535, 11.801], [5.764, 4.244, 8.537], [7.66, 3.121, 10.138], [3.82, 1.765, 11.105], [8.265, 1.59, 6.473], [4.18, 8.248, 9.306], [0.649, 6.818, 10.715], [4.547, 3.079, 10.481], [7.405, 10.319, 10.104], [0.289, 7.352, 5.437], [3.415, 0.221, 6.298], [10.143, 5.837, 11.44], [2.966, 8.85, 10.205], [9.588, 9.929, 8.301], [9.822, 6.709, 13.913], [6.346, 3.0, 14.405], [9.227, 9.751, 12.115], [7.849, 1.303, 8.052], [10.303, 8.498, 8.351], [2.657, 5.803, 8.611], [1.497, 5.888, 9.712], [7.112, 9.356, 7.669], [8.732, 4.411, 6.464], [4.313, 8.902, 7.848], [8.168, 8.371, 5.436], [1.024, 1.702, 9.554], [4.814, 0.511, 10.672], [10.496, 8.046, 9.894], [4.19, 2.051, 7.988], [7.878, 3.098, 5.971], [2.59, 7.505, 16.339], [5.935, 5.852, 17.826], [0.282, 3.784, 19.482], [5.028, 3.294, 16.565], [0.8, 4.828, 24.13], [2.992, 1.412, 17.851], [4.302, 4.828, 24.13], [0.801, 10.077, 24.131], [9.553, 2.419, 22.121], [4.413, 1.235, 20.529], [2.562, 6.766, 18.21], [7.802, 10.076, 24.13], [7.668, 10.342, 17.65], [4.354, 5.407, 18.878], [4.415, 10.406, 17.647], [4.303, 10.076, 24.13], [2.485, 3.036, 16.577], [6.052, 10.394, 22.311], [6.05, 2.421, 22.121], [9.553, 10.393, 22.31], [7.956, 6.386, 20.271], [3.098, 9.382, 16.178], [9.217, 7.549, 15.628], [2.551, 8.926, 23.701], [4.298, 7.636, 24.068], [4.916, 3.85, 19.844], [9.553, 3.677, 23.703], [2.87, 3.149, 14.718], [4.302, 6.262, 22.6], [7.804, 4.827, 24.131], [7.804, 7.635, 24.071], [4.303, 2.387, 24.078], [9.509, 7.778, 19.981], [2.552, 5.146, 22.312], [7.976, 8.586, 14.239], [6.041, 9.283, 17.052], [9.553, 5.141, 22.308], [6.052, 3.676, 23.704], [9.553, 8.926, 23.702], [7.812, 1.31, 20.523], [0.802, 7.635, 24.075], [4.304, 1.014, 22.605], [2.546, 7.672, 22.117], [9.345, 1.253, 18.122], [0.803, 2.386, 24.076], [3.453, 9.269, 18.962], [7.794, 5.518, 18.491], [2.492, 7.915, 20.045], [2.554, 2.424, 22.123], [5.996, 0.938, 18.455], [9.479, 2.269, 19.876], [2.552, 3.678, 23.705], [-0.051, 4.148, 13.437], [0.74, 8.817, 19.536], [0.87, 5.312, 18.452], [6.053, 5.144, 22.313], [6.053, 7.67, 22.119], [6.073, 2.226, 19.999], [4.055, 6.547, 20.42], [0.641, 1.187, 20.324], [0.917, 6.421, 20.379], [7.803, 1.012, 22.603], [0.802, 6.263, 22.601], [1.198, 1.51, 16.062], [0.013, 1.238, 13.26], [7.802, 2.385, 24.073], [0.804, 1.014, 22.604], [0.847, 4.313, 16.7], [7.804, 6.261, 22.601], [9.555, 7.669, 22.119], [6.052, 8.927, 23.701], [2.553, 10.398, 22.314], [7.849, 3.632, 19.057], [7.814, 2.318, 12.281], [8.431, 9.155, 19.158], [0.7, 7.631, 16.074], [3.825, 6.418, 15.298], [8.056, 6.009, 16.258], [9.535, 2.74, 15.533], [0.649, 10.346, 17.79], [5.9, 5.155, 15.191], [9.664, 6.472, 18.288], [5.375, 8.801, 14.589], [9.131, 9.389, 16.548], [2.588, 2.503, 19.898], [2.556, 4.554, 12.803], [2.781, 4.28, 18.303], [8.06, 5.068, 12.731], [2.465, 0.748, 14.204], [5.725, 6.056, 12.805]]}, "run_times": ["melt and quench of 2 cells with the learned potential PET-MAD, 64 runs (162 atoms): 1,986 to 5,332 s each on 4 vCPUs (AMD EPYC, Intel Xeon).", "r²SCAN relaxation, 128 runs (162 atoms): 138 to 1,000 s each on 16 vCPUs (AMD EPYC, Intel Xeon).", "HSE06 single point, 4 runs (162 atoms): 457 to 751 s each on 16 vCPUs (AMD EPYC)."]}